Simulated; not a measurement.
{"formula": "Ti15NbO32", "space_group": "P-4m2", "property": "magnetic ground state among collinear orders", "method": {"name": "r²SCAN+U (U = 1.4 eV on Ti)", "program": "dft", "known_error": "On oxides and halides with a U in our tests, it told rightly whether a magnet has a net moment or is an antiferromagnet in 158 of 184, missed measured ordered moments by 0.3 μB on average, and gave an order to 10 of 11 that really have none. Its competing phases and elements may have used any of our builds. Put on one zero, their energies agreed within 0.13 meV per atom in nine of ten, but about one magnetic run in fifty ended in another state."}, "caution": "Some of these results are doubtful; see the notes after them.", "structure": {"cell": {"a": 7.601, "c": 9.61}, "sites": [["Ti", "1a", 0, 0, 0], ["Ti", "2g", 0, 0.5, 0.001], ["Ti", "4i", 0.2478, 0.2478, 0.5], ["Ti", "4j", 0.2494, 0, 0.7508], ["Ti", "4k", 0.2459, 0.5, 0.7429], ["Nb", "1b", 0.5, 0.5, 0], ["O", "2e", 0, 0, 0.207], ["O", "2f", 0.5, 0.5, 0.2097], ["O", "2g", 0, 0.5, 0.2062], ["O", "2g", 0, 0.5, 0.791], ["O", "4j", 0.2495, 0, 0.5426], ["O", "4j", 0.2504, 0, 0.9575], ["O", "4k", 0.249, 0.5, 0.9556], ["O", "4k", 0.2488, 0.5, 0.5418], ["O", "8l", 0.2496, 0.2499, 0.2933]], "relaxed_in": "r²SCAN+U (U = 1.4 eV on Ti)", "starting_structure": "a calculated one from the Materials Project"}, "values": {"magnetic_order": "none", "kind_of_order_is_decided_in_this_method": true, "net_moment_μB_per_formula_unit": 0.0}, "ground_state": {"method": "r²SCAN+U", "program": "dft", "energy_above_hull_meV_per_atom": 0}, "notes_on_the_results": {"notes": ["No lower state came from starting with parallel or opposed spins.", "The ground state's Fermi level lies about 0.4 eV above a gap of about 2.7 eV, with 1 electron between them for every 48 atoms. A functional without exact exchange, or a high symmetry, can spread out a carrier that the real crystal traps.", "The crystal comes out as a metal with its U, which suits insulators: a U favours moments, and an order of charges or orbitals that would open a gap can be missed."]}}